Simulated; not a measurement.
{"formula": "Cs3Rb3NiF8", "space_group": "R-3m", "property": "electric field gradients and quadrupole couplings", "method": {"name": "r²SCAN+U (U = 2.4 eV on Ni)", "program": "dft", "known_error": "In our tests on 74 crystals, none a known magnet or with a U, 83 quadrupole couplings lay typically 10% from the measured ones, but small ones can be far off, and in four salts with nearly degenerate d orbitals Fe's Mössbauer splittings were mostly 1.6 to 3 times too large."}, "notes": ["The gradients are for atoms at rest. Vzz is the tensor's principal value of largest size. A coupling is the size of eQVzz/h, for the isotope's tabulated quadrupole moment Q (Stone, IAEA, INDC(NDS)-0833, 2021). A site's number counts its element's sites in the structure's order.", "The gradients are those of the magnetic state, whose order, uneven filling of the orbitals or slight distortion can give a site a gradient or an asymmetry that the structure's symmetry forbids. Where it makes a site's atoms differ, the largest is given. An NQR line leaves out the hyperfine field of that order, which would split it.", "The remaining notes are on the crystal's structure and ground state.", "In our tests on five chlorides and bromides, the gap in r²SCAN with a U was up to 1.5 eV too narrow. We have tested no fluoride, whose gap may be several eV too narrow.", "r²SCAN+U can choose the wrong magnetic order, or give one to a crystal that really has none."], "caution": "Some of these results are doubtful; see the notes after them.", "structure": {"cell": {"a": 7.861, "c": 19.955}, "sites": [["Cs", "9d", 0.5, 0, 0.5], ["Rb", "9e", 0.5, 0, 0], ["Ni", "3a", 0, 0, 0], ["F", "6c", 0, 0, 0.2568], ["F", "18h", 0.1254, 0.8746, 0.0589]], "relaxed_in": "r²SCAN+U (U = 2.4 eV on Ni)", "starting_structure": "a calculated one from the Alexandria database"}, "values": {"sites": {"Cs": {"Vzz_1e21_V_per_m2": 16.0, "asymmetry": 0.93, "isotope": "133Cs", "quadrupole_coupling_size_MHz": 1.33, "highest_NQR_line_MHz": 0.258}, "Rb": {"Vzz_1e21_V_per_m2": 9.09, "asymmetry": 0.47, "Vzz_axis": "at 88° to its shortest bond (to F)", "isotope": "87Rb", "quadrupole_coupling_size_MHz": 29.4, "highest_NQR_line_MHz": 15.2}, "Ni": {"Vzz_1e21_V_per_m2": 0.0}, "F1": {"Vzz_1e21_V_per_m2": 0.147, "asymmetry": 0.0}, "F2": {"Vzz_1e21_V_per_m2": 5.94, "asymmetry": 0.03}}}, "ground_state": {"method": "r²SCAN+U", "program": "dft", "energy_above_hull_meV_per_atom": 59, "magnetic_order": "ferromagnetic", "kind_of_order_is_decided_in_this_method": false}, "notes_on_the_results": {"notes": ["At Ni, Vzz is under 0.005 in size, and is counted as zero.", "Where the asymmetry is near 1, Vzz's sign and axis say little.", "The remaining notes are on the crystal's structure and ground state.", "The magnetic order is undecided, since the lowest states are too close to rank with confidence. The spins lie 7.9 Å or more apart and hardly couple, so they would be paramagnetic at all but the lowest temperatures."]}, "run_times": {"this_property": ["r²SCAN+U single point with electric field gradients (15 atoms, 128 k-points, spin-polarised): 13 s on 16 vCPUs (AMD EPYC)."]}}